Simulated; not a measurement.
{"formula": "Ti4GeN3", "space_group": "P6_3/mmc", "property": "shifts of the vibrations at Γ with pressure", "method": {"name": "harmonic modes at Γ, from force constants by perturbation theory in r²SCAN, in cells with 2% less and more volume, with the shape and atoms relaxed", "program": "The DFT code, with our own scripts for the modes and their slopes", "known_error": "In our only test on a metal, Sb, the slope was nearly twice the measured one, while in 14 insulators without moments, half of 62 measured slopes, all under 10 cm⁻¹ per GPa, were met within 0.4."}, "notes": ["A Grüneisen parameter is −d ln ν/d ln V, and a slope is that times the frequency over the bulk modulus, both at zero pressure and 0 K.", "In our tests, two codes' Grüneisen parameters differed by up to 0.15 for lines above 170 cm⁻¹, and mostly by up to 0.4 for those from 90 to 150, and none under 90 was compared. For a line near 90 cm⁻¹ that pressure softens fast, they were −5.9 and −4.4.", "In our tests on 20 non-magnetic metals in r²SCAN, 1.5 times the k-points along each axis changed the highest line's Grüneisen parameter by 3% or less in 18, and by 10 and 14% in the other two.", "The k-points can move a metal's low modes far: in our tests a denser mesh raised one by half in one metal, and made a large imaginary one real in another."], "caution": "Some of these results are doubtful; see the notes after them.", "structure": {"cell": {"a": 3.008, "c": 22.652}, "sites": [["Ti", "4e", 0, 0, 0.1582], ["Ti", "4f", "1/3", "2/3", 0.055], ["Ge", "2c", "1/3", "2/3", 0.25], ["N", "2a", 0, 0, 0], ["N", "4f", "1/3", "2/3", 0.6078]], "relaxed_in": "r²SCAN", "starting_structure": "a calculated one, made by putting other elements into a structure from the Materials Project or the Crystallography Open Database and relaxing it with the learned potential PET-OMat"}, "values": {"highest_mode_slope_cm-1_per_GPa": 3.8, "highest_mode_gruneisen_parameter": 1.5, "least_gruneisen_parameter_of_modes_from_50_cm-1": 1.2, "modes": [{"frequency_cm-1": 69, "symmetry": "E2u", "allowed_in": "neither Raman nor infrared", "gruneisen_parameter": 2.4, "slope_cm-1_per_GPa": 0.7, "kinetic_energy_and_motion": "Ti 82%, N 18%"}, {"frequency_cm-1": 77, "symmetry": "E2g", "allowed_in": "Raman", "gruneisen_parameter": 1.9, "slope_cm-1_per_GPa": 0.7, "kinetic_energy_and_motion": "Ge 70%, Ti 27%"}, {"frequency_cm-1": 111, "symmetry": "B2u", "allowed_in": "neither Raman nor infrared", "gruneisen_parameter": 2.2, "slope_cm-1_per_GPa": 1.1, "kinetic_energy_and_motion": "Ti 81%, N 19%"}, {"frequency_cm-1": 114, "symmetry": "E1u", "allowed_in": "infrared", "gruneisen_parameter": 2.4, "slope_cm-1_per_GPa": 1.2, "kinetic_energy_and_motion": "Ge 72%, Ti 23%"}, {"frequency_cm-1": 130, "symmetry": "B1g", "allowed_in": "neither Raman nor infrared", "gruneisen_parameter": 1.2, "slope_cm-1_per_GPa": 0.7, "kinetic_energy_and_motion": "Ge 56%, Ti 39%"}, {"frequency_cm-1": 141, "symmetry": "E1g", "allowed_in": "Raman", "gruneisen_parameter": 2.2, "slope_cm-1_per_GPa": 1.4, "kinetic_energy_and_motion": "Ti 89%"}, {"frequency_cm-1": 146, "symmetry": "E2g", "allowed_in": "Raman", "gruneisen_parameter": 2.4, "slope_cm-1_per_GPa": 1.5, "kinetic_energy_and_motion": "Ti 63%, Ge 29%"}, {"frequency_cm-1": 199, "symmetry": "E1u", "allowed_in": "infrared", "gruneisen_parameter": 2.01, "slope_cm-1_per_GPa": 1.8, "kinetic_energy_and_motion": "Ti 93%"}, {"frequency_cm-1": 206, "symmetry": "E2u", "allowed_in": "neither Raman nor infrared", "gruneisen_parameter": 1.97, "slope_cm-1_per_GPa": 1.8, "kinetic_energy_and_motion": "Ti 97%"}, {"frequency_cm-1": 218, "symmetry": "E2g", "allowed_in": "Raman", "gruneisen_parameter": 2.11, "slope_cm-1_per_GPa": 2.0, "kinetic_energy_and_motion": "Ti 99%"}, {"frequency_cm-1": 220, "symmetry": "A2u", "allowed_in": "infrared", "gruneisen_parameter": 1.73, "slope_cm-1_per_GPa": 1.7, "kinetic_energy_and_motion": "Ge 60%, Ti 34%"}, {"frequency_cm-1": 223, "symmetry": "E1g", "allowed_in": "Raman", "gruneisen_parameter": 2.04, "slope_cm-1_per_GPa": 2.0, "kinetic_energy_and_motion": "Ti 100%"}, {"frequency_cm-1": 232, "symmetry": "A1g", "allowed_in": "Raman", "gruneisen_parameter": 1.94, "slope_cm-1_per_GPa": 2.0, "kinetic_energy_and_motion": "Ti 88%"}, {"frequency_cm-1": 287, "symmetry": "B1g", "allowed_in": "neither Raman nor infrared", "gruneisen_parameter": 2.05, "slope_cm-1_per_GPa": 2.6, "kinetic_energy_and_motion": "Ti 52%, Ge 41%"}, {"frequency_cm-1": 323, "symmetry": "B2u", "allowed_in": "neither Raman nor infrared", "gruneisen_parameter": 1.63, "slope_cm-1_per_GPa": 2.3, "kinetic_energy_and_motion": "Ti 99%"}, {"frequency_cm-1": 344, "symmetry": "A2u", "allowed_in": "infrared", "gruneisen_parameter": 1.9, "slope_cm-1_per_GPa": 2.9, "kinetic_energy_and_motion": "Ti 83%, Ge 17%"}, {"frequency_cm-1": 351, "symmetry": "B1g", "allowed_in": "neither Raman nor infrared", "gruneisen_parameter": 1.24, "slope_cm-1_per_GPa": 1.9, "kinetic_energy_and_motion": "Ti 97%"}, {"frequency_cm-1": 362, "symmetry": "A1g", "allowed_in": "Raman", "gruneisen_parameter": 1.57, "slope_cm-1_per_GPa": 2.5, "kinetic_energy_and_motion": "Ti 100%"}, {"frequency_cm-1": 497, "symmetry": "E1u", "allowed_in": "infrared", "gruneisen_parameter": 1.85, "slope_cm-1_per_GPa": 4.1, "kinetic_energy_and_motion": "N 89%; stretches Ti–N"}, {"frequency_cm-1": 497, "symmetry": "E2u", "allowed_in": "neither Raman nor infrared", "gruneisen_parameter": 1.86, "slope_cm-1_per_GPa": 4.1, "kinetic_energy_and_motion": "N 89%; stretches Ti–N"}, {"frequency_cm-1": 525, "symmetry": "B2u", "allowed_in": "neither Raman nor infrared", "gruneisen_parameter": 1.71, "slope_cm-1_per_GPa": 4.0, "kinetic_energy_and_motion": "N 81%, Ti 19%; stretches Ti–N"}, {"frequency_cm-1": 527, "symmetry": "A2u", "allowed_in": "infrared", "gruneisen_parameter": 1.74, "slope_cm-1_per_GPa": 4.1, "kinetic_energy_and_motion": "N 81%, Ti 19%; stretches Ti–N"}, {"frequency_cm-1": 551, "symmetry": "A1g", "allowed_in": "Raman", "gruneisen_parameter": 1.65, "slope_cm-1_per_GPa": 4.0, "kinetic_energy_and_motion": "N 88%; stretches Ti–N"}, {"frequency_cm-1": 556, "symmetry": "B1g", "allowed_in": "neither Raman nor infrared", "gruneisen_parameter": 1.63, "slope_cm-1_per_GPa": 4.0, "kinetic_energy_and_motion": "N 88%; stretches Ti–N"}, {"frequency_cm-1": 569, "symmetry": "E1u", "allowed_in": "infrared", "gruneisen_parameter": 1.5, "slope_cm-1_per_GPa": 3.8, "kinetic_energy_and_motion": "N 90%; stretches Ti–N"}, {"frequency_cm-1": 571, "symmetry": "E2u", "allowed_in": "neither Raman nor infrared", "gruneisen_parameter": 1.5, "slope_cm-1_per_GPa": 3.8, "kinetic_energy_and_motion": "N 89%; stretches Ti–N"}, {"frequency_cm-1": 571, "symmetry": "B2u", "allowed_in": "neither Raman nor infrared", "gruneisen_parameter": 1.31, "slope_cm-1_per_GPa": 3.3, "kinetic_energy_and_motion": "N 99%; stretches Ti–N"}, {"frequency_cm-1": 575, "symmetry": "A2u", "allowed_in": "infrared", "gruneisen_parameter": 1.31, "slope_cm-1_per_GPa": 3.3, "kinetic_energy_and_motion": "N 99%; stretches Ti–N"}, {"frequency_cm-1": 575, "symmetry": "E2g", "allowed_in": "Raman", "gruneisen_parameter": 1.51, "slope_cm-1_per_GPa": 3.9, "kinetic_energy_and_motion": "N 89%; stretches Ti–N"}, {"frequency_cm-1": 576, "symmetry": "E1g", "allowed_in": "Raman", "gruneisen_parameter": 1.5, "slope_cm-1_per_GPa": 3.8, "kinetic_energy_and_motion": "N 89%; stretches Ti–N"}], "bulk_modulus_GPa": 225, "percent_change_of_axes_for_1_percent_of_volume": {"a": 0.33, "c": 0.34}}, "ground_state": {"method": "r²SCAN", "program": "dft", "energy_above_hull_meV_per_atom": 10, "magnetic_order": "none"}, "notes_on_the_results": {"notes": ["If it's really a metal, free electrons largely hide the infrared lines.", "A separate calculation of its harmonic spectrum, by frozen waves, found no imaginary mode at its own wavevectors."]}, "run_times": {"this_property": ["r²SCAN relaxation in a fixed cell, 5 runs (16 atoms, 768 k-points): from 8 s (2 steps) to 25 s (4 steps) on 16 vCPUs, summing to 85 s.", "r²SCAN DFPT Γ-point phonons with their ground state, 3 runs (16 atoms, 768 k-points): 24 to 26 min each on 16 vCPUs (Intel Xeon), summing to 74 min.", "Together these used 20 vCPU-hours."]}}